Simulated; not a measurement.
{"formula": "Pb2MgWO6", "space_group": "Fm-3m", "property": "band gap", "method": {"name": "HSE06, without phonons or spin–orbit coupling, but for the values that name the coupling", "program": "dft", "known_error": "In our tests on 25 oxides of early transition metals to which it gave 2 to 4 eV, HSE06 missed the measured gap, mostly an edge of absorption, by 0.4 eV on average, and was usually too wide."}, "notes": ["The change that spin–orbit coupling makes to the gap is from HSE06 made self-consistent with it.", "The remaining notes are on the crystal's structure and ground state.", "A real form can lie above another if it is made at high pressure or temperature. DFT can also misrank two forms, as r²SCAN puts rutile above anatase, and hcp Co above bcc."], "values": {"band_gap_eV": 3.52, "gap_type": "indirect", "valence_top_at": "X", "conduction_bottom_at": "Γ", "least_direct_gap_eV": 3.83, "least_direct_gap_at": "X", "band_gap_with_spin_orbit_eV": 3.42, "gap_type_with_spin_orbit": "direct, or nearly so", "least_direct_gap_with_spin_orbit_eV": 3.42}, "structure": {"cell": {"a": 7.971}, "sites": [["Pb", "8c", 0.25, 0.25, 0.25], ["Mg", "4a", 0, 0, 0], ["W", "4b", 0.5, 0.5, 0.5], ["O", "24e", 0.2591, 0, 0]], "relaxed_in": "r²SCAN", "starting_structure": "a calculated one from the Materials Project"}, "ground_state": {"method": "r²SCAN", "program": "dft", "energy_above_hull_meV_per_atom": 16, "band_gap_eV": 2.81, "band_gap_with_spin_orbit_eV": 2.72, "magnetic_order": "none"}, "notes_on_the_results": {"notes": ["The remaining notes are on the crystal's structure and ground state.", "The crystal lies 16 meV per atom above another structure of this formula, a measured one (COD 1001662) in space group Pnma."]}, "run_times": {"this_property": ["HSE06 single point (10 atoms, 4×4×4 k-mesh): 8 s on 16 vCPUs (Intel Xeon).", "HSE06 single point with band energies (10 atoms, 3×3×3 k-mesh, bands at 1 k-point): 8 s on 16 vCPUs (AMD EPYC).", "HSE06+SOC single point with band energies (10 atoms, 3×3×3 k-mesh, bands at 1 k-point): 40 s on 16 vCPUs (AMD EPYC).", "Together these used 15 vCPU-minutes."]}}